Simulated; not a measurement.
{"formula": "CaSc2SiN4", "space_group": "Cmcm", "property": "band gap under pressure", "method": {"name": "r²SCAN, from cells of slightly less and more volume with the shape and atoms relaxed, at 0 K", "program": "dft", "known_error": "In our tests of r²SCAN on nine mostly stiff crystals without moments, the gap's dE/d ln V was on average 1.0 eV from the measured one and its dE/dP 7 meV per GPa, though a soft crystal's error per GPa can be many times that."}, "notes": ["The remaining notes are on the crystal's structure and ground state.", "The gap in r²SCAN is typically 20 to 30% too narrow, by our tests."], "caution": "Some of these results are doubtful; see the notes after them.", "structure": {"cell": {"a": 3.125, "b": 11.001, "c": 11.002}, "sites": [["Ca", "4c", 0, 0.0988, 0.25], ["Sc", "8f", 0, 0.3694, 0.0365], ["Si", "4c", 0, 0.8279, 0.25], ["N", "4a", 0, 0, 0], ["N", "4c", 0, 0.4155, 0.25], ["N", "8f", 0, 0.2588, 0.6219]], "relaxed_in": "r²SCAN", "starting_structure": "a calculated one from the Alexandria database"}, "values": {"gap_slope_with_pressure_meV_per_GPa": -3.4, "gap_slope_with_log_volume_eV": 0.6, "least_direct_gap_slope_with_log_volume_eV": 0.73, "hydrostatic_bulk_modulus_GPa": 174}, "ground_state": {"method": "r²SCAN", "program": "dft", "energy_above_hull_meV_per_atom": 96, "band_gap_eV": 1.49, "magnetic_order": "none"}, "notes_on_the_results": {"notes": ["With 2% less and more volume (steps of 0.02 in ln V), and the shape and atoms relaxed, the pressure changes by +3.62 and −3.34 GPa, which is a bulk modulus of 174 GPa. Each 1% of volume changes a by 0.32%, b by 0.34% and c by 0.34%.", "The r²SCAN gap changes by −13 meV when squeezed and by +11 meV when stretched, so dE/d ln V is 0.60 eV and dE/dP is −3.4 meV per GPa.", "The least direct gap changes by −16 meV when squeezed and by +13 meV when stretched, so its dE/d ln V is 0.73 eV and its dE/dP is −4.2 meV per GPa.", "A slope of under 1 eV in the volume is within the method's error, so even its sign is unsure."]}, "run_times": {"this_property": ["r²SCAN relaxation in a fixed cell, 6 runs (16 atoms, 192 k-points): from 4 s (1 step) to 29 s (5 steps) on 16 vCPUs, summing to 84 s.", "r²SCAN single point with band energies, 3 runs (16 atoms, bands at 28 k-points): from 20 s (40 k-points) to 22 s (80 k-points) on 4 vCPUs (Intel Xeon), summing to 63 s.", "Together these used 27 vCPU-minutes."]}}